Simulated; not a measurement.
{"formula": "Co2Pd9Pt", "space_group": "P4/mmm", "property": "electric field gradients and quadrupole couplings", "method": {"name": "r²SCAN", "program": "our DFT code", "known_error": "These runs use our DFT code's usual PAW data, as the ground state did."}, "notes": ["The gradients are for atoms at rest. Vzz is the tensor's principal value of largest size. A coupling is the size of eQVzz/h, for the isotope's tabulated quadrupole moment Q (Stone, IAEA, INDC(NDS)-0833, 2021). A site's number counts its element's sites in the structure's order.", "Spin–orbit coupling is left out, which can move the gradients at and beside Pt. In our tests it moved some heavy elements' by next to nothing, and Bi's in Bi₂Se₃ by over half.", "We haven't compared a gradient at Pt with measurement, so the known error doesn't cover it.", "The gradients are those of the magnetic state, whose order, uneven filling of the orbitals or slight distortion can give a site a gradient or an asymmetry that the structure's symmetry forbids. Where it makes a site's atoms differ, the largest is given. An NQR line leaves out the hyperfine field of that order, which would split it.", "The remaining notes are on the crystal's structure and ground state.", "r²SCAN puts the magnetic metals Cr, Fe and Co too low in energy beside many of their compounds, so one that has been made can seem unstable, most of all where that element is among its competing phases.", "r²SCAN can give a metal moments that are too large, or that the real one lacks, and can choose the wrong order."], "caution": "Some of these results are doubtful; see the notes after them.", "structure": {"cell": {"a": 3.865, "c": 11.655}, "sites": [["Co", "2g", 0, 0, 0.3344], ["Pd", "1c", 0.5, 0.5, 0], ["Pd", "2e", 0, 0.5, 0.5], ["Pd", "2h", 0.5, 0.5, 0.3368], ["Pd", "4i", 0, 0.5, 0.1731], ["Pt", "1a", 0, 0, 0]], "relaxed_in": "r²SCAN", "starting_structure": "a calculated one from the Alexandria database"}, "values": {"sites": {"Co": {"Vzz_1e21_V_per_m2": -1.47, "asymmetry": 0.0, "isotope": "59Co", "quadrupole_coupling_size_MHz": 14.9, "highest_NQR_line_MHz": 3.2}, "Pd1": {"Vzz_1e21_V_per_m2": null}, "Pd2": {"Vzz_1e21_V_per_m2": -2.21, "asymmetry": 0.2, "isotope": "105Pd", "quadrupole_coupling_size_MHz": 35.3, "highest_NQR_line_MHz": 10.5}, "Pd3": {"Vzz_1e21_V_per_m2": -1.77, "asymmetry": 0.0, "isotope": "105Pd", "quadrupole_coupling_size_MHz": 28.3, "highest_NQR_line_MHz": 8.49}, "Pd4": {"Vzz_1e21_V_per_m2": null}, "Pt": {"Vzz_1e21_V_per_m2": -3.96, "asymmetry": 0.0, "Vzz_axis": "along c"}}}, "ground_state": {"method": "r²SCAN", "program": "our DFT code", "energy_above_hull_meV_per_atom": 31, "magnetic_order": "ferromagnetic"}, "notes_on_the_results": {"notes": ["In 10²¹ V/m², Vzz comes out as −1.33 (asymmetry 0.00) at Pd1 and −0.13 (asymmetry 0.76) at Pd4. That isn't given as a value, since it changes much with the k-points.", "At Pt, a coarser mesh of k-points changes the gradient by 17%.", "By Löwdin's projections in our DFT code, Pt's d orbitals hold 9.04 electrons, and dxy + dx²−y² − (dxz + dyz)/2 − dz² is −0.07, with z along the axis of Vzz. These counts move charge from anions to cations, so they compare only between sites with like neighbours, and to about 0.03 electron. A positive imbalance makes Vzz more positive, but uneven p orbitals, which aren't counted, often outweigh it.", "The gradient at Pd2, Pd3 and Pt is what is left of large parts that cancel. In our repeats of gradients over 0.3 × 10²¹ V/m² that passed our other checks, our DFT code's and VASP's sizes differed by over a quarter at 3 of 36 sites of Pd.", "At Co, Pd2 and Pd3, a coarser mesh of k-points may change the gradient by up to a quarter, or by 0.04 × 10²¹ V/m² where it is small."]}, "run_times": {"this_property": ["Our DFT code, r²SCAN single point with electric field gradients (12 atoms, 1,152 k-points, spin-polarised): 67 s on 16 vCPUs (Intel Xeon).", "Our DFT code, r²SCAN single point with electric field gradients on a coarser k-mesh as a check, 3 runs (12 atoms, 486 k-points, spin-polarised): 1.7 to 3.2 min each on 4 vCPUs (Intel Xeon), summing to 7.5 min.", "Our DFT code, r²SCAN search for the lowest filling of the orbitals with electric field gradients on a coarser k-mesh as a check (12 atoms, 486 k-points, spin-polarised): 5.0 min on 4 vCPUs (Intel Xeon).", "Our DFT code, r²SCAN single point (12 atoms, 648 k-points, spin-polarised): 1.8 min on 16 vCPUs (Intel Xeon).", "Together these used 97 vCPU-minutes."]}}